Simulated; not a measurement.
{"formula": "Y2Zn16In", "space_group": "R3m", "property": "orbital make-up of the electronic states", "method": {"name": "r²SCAN, with Löwdin's projections of the states", "program": "our DFT code", "known_error": "In our tests on 61 crystals, our DFT code and VASP agreed within 0.05 eV on a centre and 1 point on a share nine times in ten, but another choice of orbitals often changes a share by 10 to 60% of itself, and typically moves a centre by 0.1 eV, or by 0.3 for an early metal's d and 0.7 for a metal's p."}, "notes": ["Our DFT code projects the states on free atoms' orbitals, made orthogonal by Löwdin's method, and our own script averages over energy, so counts and shares are approximate.", "A shell's centre is the mean energy of the middle 80% of its filled states, over all its element's atoms, and its marks are the means around their 10% and 90% points. Its count includes its share of the bonds, so a formally empty shell has one too.", "In our tests against measurement (in arXiv:1505.05245 and arXiv:2007.11150), r²SCAN put the d states of Zn and Cd 1.6 to 3.2 eV too high.", "Energies are from the Fermi level, and states are counted down to −17 eV. A shell may have gaps between its marks, so its centre is a mean and needn't be a level. Weight in a distant band can pull a mark far out, and the centre too.", "Densities of states are of both spins, and are converged to about 5%, except beside narrow peaks and in dips. Those at the Fermi level are averaged over about 0.1 eV, so beside a steep edge they take in its tail.", "The d shell of Y is wide enough to take in part of the neighbours' states, so its weight in the filled states and at the Fermi level can be too high.", "These states are calculated without spin–orbit coupling, which would split In 5p."], "caution": "Some of these results are doubtful; see the notes after them.", "structure": {"cell": {"a": 8.963, "c": 13.022}, "sites": [["Y", "3a", 0, 0, 0], ["Y", "3a", 0, 0, 0.3241], ["Zn", "3a", 0, 0, 0.5543], ["Zn", "9b", 0.161, 0.839, 0.493], ["Zn", "9b", 0.1624, 0.8376, 0.1481], ["Zn", "9b", 0.1747, 0.8253, 0.8395], ["Zn", "18c", 0.0004, 0.3027, 0.6596], ["In", "3a", 0, 0, 0.7591]], "relaxed_in": "r²SCAN", "starting_structure": "a calculated one from the Alexandria database"}, "values": {"filled_shells": {"Y 4d": {"electrons_per_atom": 3.0, "centre_eV": -2.26, "lower_mark_eV": -6.7, "upper_mark_eV": -0.5}, "Zn 3d": {"electrons_per_atom": 10.0, "centre_eV": -7.92, "lower_mark_eV": -8.6, "upper_mark_eV": -7.4}, "In 5s": {"electrons_per_atom": 1.5, "centre_eV": -6.47, "lower_mark_eV": -10.1, "upper_mark_eV": -2.6}, "In 5p": {"electrons_per_atom": 3.6, "centre_eV": -3.78, "lower_mark_eV": -8.6, "upper_mark_eV": -0.9}}, "states_at_the_fermi_level_per_eV_per_atom": 0.18, "mean_states_per_eV_per_atom_in_ranges_from_the_fermi_level": {"−1.5 to 0 eV": 0.29, "−0.3 to 0 eV": 0.19, "0 to 0.3 eV": 0.2, "0 to 1.5 eV": 0.24}, "shares_at_the_fermi_level_percent": {"Y 4d": 31, "In 5p": 6, "Zn 3d": 2, "In 5s": 1, "the rest": 61}, "states_at_the_fermi_level_per_eV_per_atom_of_its_element": {"Y 4d": 0.53, "Zn 3d": 0.005, "In 5s": 0.022, "In 5p": 0.19}}, "ground_state": {"method": "r²SCAN", "program": "our DFT code", "energy_above_hull_meV_per_atom": 11, "magnetic_order": "none"}, "notes_on_the_results": {"notes": ["Within 1.5 eV of the Fermi level the density of states, per eV and atom and averaged over about 0.1 eV, is highest (0.42) at the upper end of that range. Within 1.5 eV of the Fermi level it is lowest (0.16) at +0.45 eV.", "The rest of the states lies in shells that aren't named, such as most elements' outer s, or in no orbital, as between the atoms. At the Fermi level it is so large that the named shells are a poor description. Most metals' empty p shells aren't projected on, so their neighbours' counts and shares take in part of that weight."]}, "run_times": {"this_property": ["Our DFT code, r²SCAN single point with density of states (19 atoms, 6×6×6 k-mesh, 10×10×10 k-mesh for the density of states): 87 s on 16 vCPUs (AMD EPYC)."]}}